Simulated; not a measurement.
{"formula": "BeSiN2", "space_group": "I-42d", "property": "point defect", "of": {"defect": "C on N's site"}, "method": {"name": "r²SCAN supercell at one k-point, searched from several starting structures in PBEsol, corrected for its size, and set against HSE06's band edges", "program": "VASP 6.6.1, with our DFT code for the band edges and the permittivity, and pydefect 0.10.1 for the correction", "known_error": "Twenty-four acceptors' levels were 0.26 eV from measured ones on average, and mostly too deep; formation energies were 0.5 eV off for Schottky and Frenkel pairs, nearly all in halides, and a like calculation of neutral oxygen vacancies was 0.8 eV off."}, "notes": ["Charges from +3 to −1 were calculated, in a supercell of 96 atoms whose images lie 9.5 Å apart. There, at one mean-value k-point, away from Γ, VASP relaxed 15 defect structures with PBEsol, and then, with r²SCAN, the best at each charge that the defect held. A relaxation stops, often at its first step in the second functional, once it is predicted to gain under 4 meV more in the first or 8 meV in the second, and that gain is counted. One that runs out of steps may have up to 50 meV left. The size correction (after Kumagai and Oba) uses a static permittivity of 8.2 to 8.4 by axis.", "Aligned by the mean electrostatic potential, HSE06's valence-band top lies 0.69 eV below r²SCAN's, and its conduction-band bottom 0.03 eV below r²SCAN's, whose gap is 4.21 eV with the supercell's settings. Unless it is said below, a deep level stays put while those edges move, so its depth changes by that edge's shift.", "The remaining notes are on the crystal's structure and ground state.", "The gap in r²SCAN is typically 20 to 30% too narrow, by our tests."], "caution": "Some of these results are doubtful; see the notes after them.", "values": {"host_band_gap_eV": 4.87, "stable_charges": [3, 2, 1, 0, -1], "transition_levels": [{"charges": "+3/+2", "above_valence_band_eV": 0.02, "below_conduction_band_eV": 4.85}, {"charges": "+2/+1", "above_valence_band_eV": 0.41, "below_conduction_band_eV": 4.46}, {"charges": "+1/0", "above_valence_band_eV": 0.98, "below_conduction_band_eV": 3.89}, {"charges": "0/-1", "above_valence_band_eV": 2.3, "below_conduction_band_eV": 2.56}], "formation_energy_with_fermi_level_at_valence_band_top_eV": {"+3": 1.15, "+2": 1.17, "+1": 1.57, "0": 2.55, "-1": 4.86}, "formation_energy_with_fermi_level_in_mid_gap_eV": 2.42, "growth_for_these_energies": {"favours_the_defect": "most", "chemical_potentials_from_elements_at_0_K_eV": {"C": 0.0, "N": -2.22}, "in_equilibrium_with": ["elemental C", "solid Be₃N₂ from the Materials Project", "solid SiC from the Materials Project"]}, "unpaired_electrons": {"+3": 0, "+2": 1, "+1": 0, "0": 1, "-1": 0}, "capture_of_a_carrier": {"charge_before": 0, "captures": "electron", "zero_phonon_line_eV": 2.57, "relaxation_energy_eV": 0.82, "mean_phonon_energy_meV": 97, "huang_rhys_factor": 8.4, "classical_barrier_to_nonradiative_capture_eV": 0.93, "emission_peak_if_radiative_eV": 1.74, "emission_width_at_300_K_eV": 0.68}}, "structure": {"cell": {"a": 4.051, "c": 8.116}, "sites": [["Be", "4a", 0, 0, 0], ["Si", "4b", 0, 0, 0.5], ["N", "8d", 0.2558, 0.25, 0.125]], "relaxed_in": "r²SCAN", "starting_structure": "a calculated one from the Alexandria database"}, "ground_state": {"method": "r²SCAN", "program": "our DFT code", "energy_above_hull_meV_per_atom": 0, "magnetic_order": "none"}, "notes_on_the_results": {"notes": ["At a charge of −1, it has 2 Be at 1.75 Å and 2 Si at 1.75 Å, where N had 2 Si at 1.74 Å and 2 Be at 1.77 Å. At a charge of 0, with one unpaired electron and 51% of the atoms' spin on one C, it has 2 Si at 1.79 Å and 2 Be at 1.84 to 1.87 Å, where N had 2 Si at 1.74 Å and 2 Be at 1.77 Å. At a charge of +1, it has 1 Be at 1.74 Å and 2 Si at 1.82 Å, where N had 2 Si at 1.74 Å and 2 Be at 1.77 Å (of which 1 Be is now 2.36 Å away), and lies 0.3 Å off the site. At a charge of +2, with one unpaired electron and 52% of the atoms' spin on one C, it has 1 N at 1.57 Å and 2 Si at 1.75 to 1.85 Å, where N had 2 Si at 1.74 Å and 2 Be at 1.77 Å (of which 2 Be are now 1.99 to 2.76 Å away), and lies 0.7 Å off the site. At a charge of +3, it has 1 N at 1.39 Å and 2 Si at 1.75 to 1.89 Å, where N had 2 Si at 1.74 Å and 2 Be at 1.77 Å (of which 2 Be are now 2.28 to 2.86 Å away), and lies 0.8 Å off the site, and one N atom has moved 0.7 Å towards the defect's site.", "At a charge of 0 the defect can capture an electron from the conduction-band bottom, which frees 2.57 eV. The atoms then move, by 0.9 amu^½ Å in mass-weighted distance, and give 0.82 eV to phonons, so the emission peaks at 1.74 eV. Of that relaxation, 0.24 eV is the correction for the cell's size, mostly for the ions' polarisation beyond it. The motion and its forces are only those within the cell. By the forces that set off that motion, the phonons' mean energy is 97 meV, and so the Huang–Rhys factor is 8.4. That makes the band 0.67 eV wide at half its height in the cold, and 0.68 eV at 300 K. The two states' parabolas cross 0.93 eV up, which is the classical barrier to capture without light. Any error in HSE06's gap passes into these energies. Stiff modes rule the phonons' mean energy, so the Huang–Rhys factor is a lower bound. In our tests in GaN, this method's emission peaks were 0.15 to 0.9 eV too low.", "That near the valence-band top, and at so high a charge, (+3/+2) may not lie in the gap at all, given the error of the correction for the cell's size.", "N₂ is taken as no richer than at 1000 K and 1 bar, and all else is at 0 K. With the Fermi level less than 0.01 eV below the conduction-band bottom its energy is below zero, so it would form until it had pushed the Fermi level back.", "The size correction reaches 2.0 eV, so the energy at a charge of +3 is less sure. The level (+3/+2) lies inside r²SCAN's own valence band, and would leave the gap if it moved with that edge to HSE06's. The level (+2/+1) lies inside r²SCAN's own valence band, and would leave the gap if it moved with that edge to HSE06's. Only the nearest neighbours are listed, so longer bonds may be left out. HSE06 often makes so wide a gap too narrow, by a few tenths of an eV or, in the widest, by over 2 eV, so levels may lie further from one edge or both than is given, and one just inside the true gap may be missed. The edges' error also passes into the formation energies of charged states, and of those with a shallow or localised carrier.", "Another form of this crystal is 2 meV per atom lower, so this one may be unstable to a distortion that this supercell can't hold."]}, "run_times": {"this_property": ["Our DFT code, r²SCAN single point (8 atoms, 128 k-points): 5 s on 4 vCPUs (Intel Xeon).", "Our DFT code, HSE06 single point with band energies (8 atoms, 75 k-points, bands at 1 k-point): 8 s on 16 vCPUs (Intel Xeon).", "Our DFT code, r²SCAN single point with band energies (8 atoms, 245 k-points, bands at 4 k-points): 5 s on 4 vCPUs (Intel Xeon).", "Our DFT code, r²SCAN DFPT Γ-point phonons, permittivity and Born charges with their ground state (8 atoms, 128 k-points, further k-points of its own for the field's response): 17 s on 4 vCPUs (AMD EPYC).", "pydefect, finite-size charge corrections, 18 runs: 2 to 4 s each on 4 vCPUs, summing to 45 s.", "Its runs, timed or not, include those on the perfect crystal, and any on an element, but not those behind its hull of competing phases."]}}